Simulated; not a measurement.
{"formula": "YOF", "space_group": "P4/nmm", "property": "point defect", "of": {"defect": "interstitial Y"}, "method": {"name": "DD-RSH-CAM supercell at one k-point, with the atoms held where r²SCAN left them after a search in PBEsol, and corrected for its size", "program": "VASP 6.6.1, with our DFT code for the band gap and the permittivities, and pydefect 0.10.1 for the correction", "known_error": "This sort of defect wasn't checked systematically, but donors' levels deeper than 0.1 eV were 0.4 eV from measured ones on average, and anion vacancies' 0.2 eV."}, "notes": ["Charges from +3 to −1 were calculated, in a supercell of 60 atoms whose images lie 10.2 Å apart. There, at one mean-value k-point, away from Γ, VASP relaxed nine defect structures with PBEsol, and then, with r²SCAN, the best at each charge that the defect held. A relaxation stops, often at its first step in the second functional, once it is predicted to gain under 4 meV more in the first or 8 meV in the second, and that gain is counted. One that runs out of steps may have up to 50 meV left. The size correction (after Kumagai and Oba) uses a static permittivity of 9.2 to 15.8 by axis.", "Each charge's spin was chosen in PBEsol, at a k-point that splits degenerate levels, so a higher one may be the true one. Only its likeliest places were calculated, so a lower one may have been missed. Only the nearest neighbours are listed, so longer bonds may be left out.", "In our tests on nine oxides of Zn, Cd or main-group metals, DD-RSH-CAM's gap was always wider than the measured one, by 0.7 eV on average. So this gap may be too wide, and levels may lie nearer one edge or both than is given.", "The remaining notes are on the crystal's structure and ground state.", "A real form can lie above another if it is made at high pressure or temperature. DFT can also misrank two forms, as r²SCAN puts rutile above anatase, and hcp Co above bcc.", "The gap in r²SCAN is typically 20 to 30% too narrow, by our tests."], "structure": {"origin_choice": 2, "cell": {"a": 3.833, "c": 5.45}, "sites": [["Y", "2c", 0.25, 0.25, 0.2113], ["O", "2a", 0.75, 0.25, 0], ["F", "2b", 0.75, 0.25, 0.5]], "relaxed_in": "r²SCAN", "starting_structure": "a calculated one from the Materials Project"}, "values": {"host_band_gap_eV": 8.41, "stable_charges": [3, 2, 1, 0, -1], "transition_levels": [{"charges": "+3/+2", "above_valence_band_eV": 5.05, "below_conduction_band_eV": 3.35}, {"charges": "+2/+1", "above_valence_band_eV": 5.65, "below_conduction_band_eV": 2.76}, {"charges": "+1/0", "above_valence_band_eV": 6.98, "below_conduction_band_eV": 1.43}, {"charges": "0/-1", "above_valence_band_eV": 7.39, "below_conduction_band_eV": 1.02}]}, "ground_state": {"method": "r²SCAN", "program": "our DFT code", "energy_above_hull_meV_per_atom": 17, "magnetic_order": "none"}, "notes_on_the_results": {"notes": ["VASP then ran DD-RSH-CAM on five of the defect's structures and on the perfect cell, with the atoms held. Those are the states that were stable in r²SCAN or might become so, and the hybrid hasn't tested any other charge. The valence-band top is the perfect cell's highest level, moved by r²SCAN's step from its k-point to the true top, and the gap of 8.4 eV is DD-RSH-CAM's by our DFT code. DD-RSH-CAM's share of exact exchange falls from 100% at short range to 31% at long range, which is the inverse of the crystal's electronic permittivity, and is half way between at 0.3 Å.", "As the Fermi level rises through the gap, the defect's charge goes from +3 to +2, then +1, then 0, then −1. (+3/+2) lies 5.05 eV above the valence-band top and 3.35 eV below the conduction-band bottom. (+2/+1) lies 5.65 eV above the valence-band top and 2.76 eV below the conduction-band bottom. (+1/0) lies 6.98 eV above the valence-band top and 1.43 eV below the conduction-band bottom. (0/−1) lies 7.39 eV above the valence-band top and 1.02 eV below the conduction-band bottom.", "Counting from the valence-band top, the study from r²SCAN's energies, in HSE06's gap of 6.6 eV, has (+3/+2) at 3.68 eV; (+2/+1) at 4.18 eV; (+1/0) at 5.35 eV; (0/−1) at 5.68 eV. That puts (+3/+2) 2.96 eV, (+2/+1) 2.45 eV, (+1/0) 1.29 eV and (0/−1) 0.96 eV below HSE06's conduction-band bottom.", "At a charge of +3, it has 4 O at 2.25 Å and 4 F at 2.30 Å. At a charge of +2, with one unpaired electron and 79% of the atoms' spin on two Y, it has 4 O at 2.30 Å, 4 F at 2.33 Å and 1 Y at 2.76 Å. At a charge of +1, with two unpaired electrons and 50% of the atoms' spin on one Y, it has 4 O at 2.35 Å, 4 F at 2.37 Å and 1 Y at 2.77 Å. At a charge of 0, with one unpaired electron and 42% of the atoms' spin on one Y, it has 4 O at 2.34 Å, 4 F at 2.39 Å and 1 Y at 2.75 Å. At a charge of −1, it has 4 O at 2.33 Å, 4 F at 2.41 Å and 1 Y at 2.74 Å.", "The remaining notes are on the crystal's structure and ground state.", "The crystal lies 17 meV per atom above another structure of this formula, a measured one (COD 2106385) in space group R-3m."]}, "run_times": {"this_property": ["Our DFT code, r²SCAN DFPT permittivity and Born charges with their ground state (6 atoms, 108 k-points, 108-point k-mesh for the density and further k-points of its own for the field's response): 9 s on 4 vCPUs (AMD EPYC).", "Our DFT code, RPA@r²SCAN dielectric matrix at one q-point with its ground state (6 atoms, 4 k-points, 719 empty bands, 150 eV screening cutoff): 6 s on 4 vCPUs (AMD EPYC).", "Our DFT code, DD-RSH-CAM single point (6 atoms, 64 k-points): 9 s on 16 vCPUs (AMD EPYC).", "Our DFT code, DD-RSH-CAM's screened stand-in single point with band energies (6 atoms, 64 k-points, bands at 4 k-points): 18 s on 16 vCPUs (AMD EPYC).", "Our DFT code, r²SCAN single point (6 atoms, 108 k-points): 4 s on 4 vCPUs (AMD EPYC).", "Our DFT code, HSE06 single point with band energies (6 atoms, 64 k-points, bands at 4 k-points): 15 s on 16 vCPUs (AMD EPYC).", "Our DFT code, r²SCAN single point with band energies (6 atoms, 216 k-points, bands at 4 k-points): 5 s on 4 vCPUs (AMD EPYC).", "Our DFT code, r²SCAN DFPT Γ-point phonons, permittivity and Born charges with their ground state (6 atoms, 108 k-points, 108-point k-mesh for the density and further k-points of its own for the field's response): 17 s on 4 vCPUs (AMD EPYC).", "pydefect, finite-size charge corrections, 16 runs: 2 to 3 s each on 4 vCPUs, summing to 37 s.", "Its runs, timed or not, include those on the perfect crystal, and the semilocal search for the defect's structures."]}}